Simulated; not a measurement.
{"formula": "NiAuZn4", "space_group": "C2/m", "property": "Bader charges", "method": {"name": "r²SCAN, with Bader's analysis of the density", "program": "our DFT code", "known_error": "In our tests on over 100 crystals, our DFT code's and VASP's mean charges of an element differed by 0.01 e in the median, and by about 0.3 e at most, in perchlorates, where our DFT code's match a calculation with all the electrons."}, "notes": ["Sites are numbered by element in the order of the structure's list, and are given only where an element's atoms differ by 0.05 e or more.", "A Bader charge is not an oxidation state: in a salt it's usually smaller, and in an alloy it also counts how the atoms share the space.", "Our own script averages the atoms' charges, and gives any maximum of the density on a bond between two like atoms of a non-metal or metalloid to those atoms.", "Electrons between the atoms, as in an electride, count as an atom's unless the density has a maximum there.", "The values leave out spin–orbit coupling."], "values": {"mean_charges_e": {"Ni": -0.22, "Au": -0.85, "Zn": 0.27}, "charges_of_unlike_sites_e": {"Zn1": 0.23, "Zn2": 0.3}, "mean_basin_volumes_Å3": {"Ni": 12.9, "Au": 20.1, "Zn": 12.3}}, "structure": {"cell": {"a": 8.61, "b": 3.566, "c": 5.655, "beta": 108.66}, "sites": [["Ni", "2a", 0, 0, 0], ["Au", "2c", 0, 0, 0.5], ["Zn", "4i", 0.334, 0, 0.1508], ["Zn", "4i", 0.3387, 0, 0.6904]], "relaxed_in": "r²SCAN", "starting_structure": "a calculated one from the Alexandria database"}, "ground_state": {"method": "r²SCAN", "program": "our DFT code", "energy_above_hull_meV_per_atom": 49, "magnetic_order": "none"}, "run_times": {"this_property": ["Our DFT code, r²SCAN single point with Bader charges (6 atoms, 1,323 k-points): 14 s on 16 vCPUs (AMD EPYC)."]}}